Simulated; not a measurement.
{"formula": "FeRh2Ir", "space_group": "Cmmm", "property": "Mössbauer parameters", "of": {"nucleus": "193Ir"}, "method": {"name": "r²SCAN", "program": "dft", "known_error": "These runs use the DFT code's usual PAW data, as the ground state did."}, "notes": ["The hyperfine field rests on the calculated magnetic order, leaves out its orbital and dipolar parts, which can be as large, and isn't given as a value. It has hardly been tested at this nucleus, and may be several times off.", "Spin–orbit coupling is left out, which can move the gradients at and beside Ir. In our tests it moved some heavy elements' by next to nothing, and Bi's in Bi₂Se₃ by over half.", "The gradients are those of the magnetic state, whose order, uneven filling of the orbitals or slight distortion can give a site a gradient or an asymmetry that the structure's symmetry forbids.", "The remaining notes are on the crystal's structure and ground state.", "r²SCAN puts the magnetic metals Cr, Fe and Co too low in energy beside many of their compounds, so one that has been made can seem unstable, most of all where that element is among its competing phases.", "r²SCAN can give a metal moments that are too large, or that the real one lacks, and can choose the wrong order."], "structure": {"cell": {"a": 5.374, "b": 7.503, "c": 2.695}, "sites": [["Fe", "2a", 0, 0, 0], ["Rh", "4f", 0.25, 0.25, 0.5], ["Ir", "2b", 0.5, 0, 0]], "relaxed_in": "r²SCAN", "starting_structure": "a calculated one from the Alexandria database"}, "values": {"sites": {"Ir": {"isomer_shift_mm_per_s": 0.78, "quadrupole_splitting_mm_per_s": -0.48, "Vzz_1e21_V_per_m2": -3.1, "asymmetry": 0.17, "Vzz_axis": "along b", "contact_hyperfine_field_T": null}}}, "ground_state": {"method": "r²SCAN", "program": "dft", "energy_above_hull_meV_per_atom": 11, "magnetic_order": "antiferromagnetic"}, "notes_on_the_results": {"notes": ["The parameters are for atoms at rest. Velocities are for the γ ray of 73 keV. The splitting has the sign of eQVzz, for the ground level's tabulated quadrupole moment Q of +751 mb (Stone, IAEA, INDC(NDS)-0833, 2021).", "At Ir the calculation gives a contact hyperfine field of size 12.8 T.", "By Löwdin's projections in the DFT code, Ir's d orbitals hold 7.90 electrons, and dxy + dx²−y² − (dxz + dyz)/2 − dz² is +0.01, with z along the axis of Vzz. These counts move charge from anions to cations, so they compare only between sites with like neighbours, and to about 0.03 electron. A positive imbalance makes Vzz more positive, but uneven p orbitals, which aren't counted, often outweigh it.", "The isomer shift is against Ir metal, from the density at the nucleus by a straight line that is fitted to the measured shifts of 7 sites. So few sites make the known error itself unsure, and five of them are complex ions, which we calculated in salts of our own choice."]}, "run_times": {"this_property": ["r²SCAN single point with electric field gradients (8 atoms, 3,520 k-points, spin-polarised): 70 s on 16 vCPUs (Intel Xeon).", "r²SCAN single point with electric field gradients on a coarser k-mesh as a check (8 atoms, 1,632 k-points, spin-polarised): 3.3 min on 4 vCPUs (Intel Xeon).", "r²SCAN single point (8 atoms, 2,304 k-points, spin-polarised): 34 s on 16 vCPUs (AMD EPYC).", "Together these used 41 vCPU-minutes."]}}